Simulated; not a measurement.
{"formula": "CrRh2Se4", "space_group": "C2/m", "property": "orbital make-up of the electronic states", "method": {"name": "r²SCAN, with Löwdin's projections of the states", "program": "our DFT code", "known_error": "In our tests on 61 crystals, our DFT code and VASP agreed within 0.05 eV on a centre and 1 point on a share nine times in ten, but another choice of orbitals often changes a share by 10 to 60% of itself, and typically moves a centre by 0.1 eV, or by 0.3 for an early metal's d and 0.7 for a metal's p."}, "notes": ["Our DFT code projects the states on free atoms' orbitals, made orthogonal by Löwdin's method, and our own script averages over energy, so counts and shares are approximate.", "A shell's centre is the mean energy of the middle 80% of its filled states, over all its element's atoms, and its marks are the means around their 10% and 90% points. Its count includes its share of the bonds, so a formally empty shell has one too.", "Energies are from the Fermi level, and states are counted down to −12 eV, or −17 for Cr 3d and Se 4p. A shell may have gaps between its marks, so its centre is a mean and needn't be a level. Weight in a distant band can pull a mark far out, and the centre too.", "Densities of states are of both spins, and are converged to about 5%, except beside narrow peaks and in dips. Those at the Fermi level are averaged over about 0.1 eV, so beside a steep edge they take in its tail.", "The rest of the states lies in shells that aren't named, such as most elements' outer s, or in no orbital, as between the atoms. Most metals' empty p shells aren't projected on, so their neighbours' counts and shares take in part of that weight.", "These states are calculated without spin–orbit coupling, which would split Se 4p.", "The remaining notes are on the crystal's structure and ground state.", "Without a U, r²SCAN can turn an insulating sulfide or selenide with moments into a metal, as r²SCAN did GaV₄S₈ in our tests, though most such metals had no gap in HSE06 either.", "r²SCAN can give a metal moments that are too large, or that the real one lacks, and can choose the wrong order."], "structure": {"cell": {"a": 12.885, "b": 3.685, "c": 6.503, "beta": 119.03}, "sites": [["Cr", "2a", 0, 0, 0], ["Rh", "4i", 0.2582, 0, 0.2723], ["Se", "4i", 0.1315, 0, 0.4614], ["Se", "4i", 0.3672, 0, 0.0299]], "relaxed_in": "r²SCAN", "starting_structure": "a calculated one from the Materials Project"}, "values": {"filled_shells": {"Cr 3d": {"electrons_per_atom": 4.8, "centre_eV": -2.55, "lower_mark_eV": -5.3, "upper_mark_eV": -0.9}, "Rh 4d": {"electrons_per_atom": 8.0, "centre_eV": -3.06, "lower_mark_eV": -5.5, "upper_mark_eV": -1.3}, "Se 4p": {"electrons_per_atom": 4.4, "centre_eV": -4.24, "lower_mark_eV": -6.3, "upper_mark_eV": -1.4}}, "states_at_the_fermi_level_per_eV_per_atom": 0.24, "mean_states_per_eV_per_atom_in_ranges_from_the_fermi_level": {"−1.5 to 0 eV": 0.51, "−0.3 to 0 eV": 0.17, "0 to 0.3 eV": 0.39, "0 to 1.5 eV": 0.62}, "shares_at_the_fermi_level_percent": {"Se 4p": 33, "Rh 4d": 31, "Cr 3d": 27, "the rest": 8}, "states_at_the_fermi_level_per_eV_per_atom_of_its_element": {"Cr 3d": 0.45, "Rh 4d": 0.26, "Se 4p": 0.14}}, "ground_state": {"method": "r²SCAN", "program": "our DFT code", "energy_above_hull_meV_per_atom": 42, "magnetic_order": "antiferromagnetic"}, "notes_on_the_results": {"notes": ["Within 1.5 eV of the Fermi level the density of states, per eV and atom and averaged over about 0.1 eV, is highest (1.18) at the lower end of that range. Within 1.5 eV of the Fermi level it is lowest (0.15) at −0.20 eV."]}, "run_times": {"this_property": ["Our DFT code, r²SCAN single point with density of states (14 atoms, 10×10×10 k-mesh, 19×19×19 k-mesh for the density of states, spin-polarised): 8.4 min on 16 vCPUs (AMD EPYC)."]}}